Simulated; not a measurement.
{"formula": "YPd5Sn2", "space_group": "Immm", "property": "orbital make-up of the electronic states", "method": {"name": "r²SCAN, with Löwdin's projections of the states", "program": "our DFT code", "known_error": "In our tests on 61 crystals, our DFT code and VASP agreed within 0.05 eV on a centre and 1 point on a share nine times in ten, but another choice of orbitals often changes a share by 10 to 60% of itself, and typically moves a centre by 0.1 eV, or by 0.3 for an early metal's d and 0.7 for a metal's p."}, "notes": ["Our DFT code projects the states on free atoms' orbitals, made orthogonal by Löwdin's method, and our own script averages over energy, so counts and shares are approximate.", "A shell's centre is the mean energy of the middle 80% of its filled states, over all its element's atoms, and its marks are the means around their 10% and 90% points. Its count includes its share of the bonds, so a formally empty shell has one too.", "Energies are from the Fermi level, and states are counted down to −12 eV, or −17 for Y 4d, Sn 5s and Sn 5p. A shell may have gaps between its marks, so its centre is a mean and needn't be a level. Weight in a distant band can pull a mark far out, and the centre too.", "Densities of states are of both spins, and are converged to about 5%, except beside narrow peaks and in dips. Those at the Fermi level are averaged over about 0.1 eV, so beside a steep edge they take in its tail.", "The rest of the states lies in shells that aren't named, such as most elements' outer s, or in no orbital, as between the atoms. Most metals' empty p shells aren't projected on, so their neighbours' counts and shares take in part of that weight.", "The d shell of Y is wide enough to take in part of the neighbours' states, so its weight in the filled states and at the Fermi level can be too high.", "These states are calculated without spin–orbit coupling, which would split Sn 5p."], "values": {"filled_shells": {"Y 4d": {"electrons_per_atom": 1.9, "centre_eV": -3.06, "lower_mark_eV": -5.2, "upper_mark_eV": -0.7}, "Pd 4d": {"electrons_per_atom": 9.3, "centre_eV": -3.25, "lower_mark_eV": -4.8, "upper_mark_eV": -1.8}, "Sn 5s": {"electrons_per_atom": 1.4, "centre_eV": -7.69, "lower_mark_eV": -9.4, "upper_mark_eV": -2.1}, "Sn 5p": {"electrons_per_atom": 2.5, "centre_eV": -3.43, "lower_mark_eV": -5.8, "upper_mark_eV": -0.5}}, "states_at_the_fermi_level_per_eV_per_atom": 0.4, "mean_states_per_eV_per_atom_in_ranges_from_the_fermi_level": {"−1.5 to 0 eV": 0.42, "−0.3 to 0 eV": 0.38, "0 to 0.3 eV": 0.44, "0 to 1.5 eV": 0.37}, "shares_at_the_fermi_level_percent": {"Pd 4d": 36, "Sn 5p": 36, "Y 4d": 9, "Sn 5s": 4, "the rest": 15}, "states_at_the_fermi_level_per_eV_per_atom_of_its_element": {"Y 4d": 0.29, "Pd 4d": 0.23, "Sn 5s": 0.058, "Sn 5p": 0.57}}, "structure": {"cell": {"a": 4.203, "b": 5.697, "c": 12.644}, "sites": [["Y", "2a", 0, 0, 0], ["Pd", "2d", 0.5, 0, 0.5], ["Pd", "8l", 0, 0.2412, 0.3859], ["Sn", "4j", 0.5, 0, 0.2867]], "relaxed_in": "r²SCAN", "starting_structure": "a calculated one from the Alexandria database"}, "ground_state": {"method": "r²SCAN", "program": "our DFT code", "energy_above_hull_meV_per_atom": 54, "magnetic_order": "none"}, "notes_on_the_results": {"notes": ["Within 1.5 eV of the Fermi level the density of states, per eV and atom and averaged over about 0.1 eV, is highest (0.82) at the lower end of that range. Within 1.5 eV of the Fermi level it is lowest (0.28) at the upper end of that range."]}, "run_times": {"this_property": ["Our DFT code, r²SCAN single point with density of states (8 atoms, 9×9×9 k-mesh, 17×17×17 k-mesh for the density of states): 83 s on 16 vCPUs (Intel Xeon)."]}}